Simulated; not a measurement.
{"formula": "Pt2InTe3", "space_group": "P-3m1", "property": "relaxed structure and formation energy", "method": {"name": "r²SCAN+rVV10", "program": "our DFT code"}, "notes": ["A learned potential took the relaxation's first steps, and DFT finished it. No distortion of lower symmetry was looked for, except any that an order of spins or orbitals brings, so the crystal may be unstable against one.", "The values with spin–orbit coupling rest on a further run, with no atom moved. All the others leave it out. In our tests on six compounds, our DFT code and VASP differed by 0.01 eV per atom on average in the coupling's effect on the formation energy.", "The hull is built from a list of measured and predicted phases of these elements, in the same method. Most of those were relaxed by a learned potential and then loosely by DFT, which in a few left the potential's cell as it was.", "In our tests the cohesive energies of 22 transition metals missed by 0.4 eV per atom on average, and a compound carries its elements' errors in proportion.", "The states at the Fermi level are averaged over about 0.1 eV.", "A label such as Pt1 counts that element's sites, in the structure's order.", "The formation energy is relative to fcc Pt, fcc In and trigonal Te.", "Our list of phases has no other structure of this formula, so none was compared."], "values": {"formation_energy_eV_per_atom": -0.483, "energy_above_hull_meV_per_atom": 1, "cohesive_energy_eV_per_atom": 4.22, "band_gap_eV": 0.0, "states_at_fermi_level_per_eV_per_atom": 0.26, "unenhanced_sommerfeld_coefficient_mJ_per_K2_per_mol_of_atoms": 0.62, "density_g_per_cm3": 9.91, "volume_Å3_per_atom": 24.8, "magnetic_order": "none", "formation_energy_with_spin_orbit_eV_per_atom": -0.454, "band_gap_with_spin_orbit_eV": 0.0, "states_at_fermi_level_with_spin_orbit_per_eV_per_atom": 0.27, "dimensions_of_bonding": 3, "is_polar": false, "nearest_neighbours_Å": {"Pt–Te": 2.65, "Pt–In": 2.81}, "neighbours": {"Pt1": "6 Te at 2.72 Å [PtTe₆ octahedron, angles 83 to 97°]", "Pt2": "4 Te at 2.65 Å and 2 In at 2.81 Å", "In": "3 Pt at 2.81 Å and 3 Te at 3.32 Å [3 more Te at 3.72 Å]", "Te": "3 Pt (2 at 2.65 and 1 at 2.72 Å) and 1 In at 3.32 Å"}, "shortest_distances_of_other_pairs_Å": {"Pt–Pt": 3.99}, "lowest_mixture_of_other_formulas": [{"formula": "PtTe2", "space_group": "P-3m1", "share_of_atoms": 0.5, "formation_energy_eV_per_atom": -0.427, "structure_is_from": "the Materials Project"}, {"formula": "PtInTe", "space_group": "Pbca", "share_of_atoms": 0.5, "formation_energy_eV_per_atom": -0.541, "structure_is_by_analogy": true}], "energy_above_that_mixture_meV_per_atom": 1}, "structure": {"cell": {"a": 7.975, "c": 5.403}, "sites": [["Pt", "1a", 0, 0, 0], ["Pt", "3e", 0.5, 0, 0], ["In", "2d", "1/3", "2/3", 0.2977], ["Te", "6i", 0.1706, 0.8294, 0.7497]], "relaxed_in": "r²SCAN+rVV10", "before_relaxation": {"source": "a calculated one, made by putting other elements into a structure from the Materials Project or the Crystallography Open Database and relaxing it with the learned potential PET-OMat", "space_group": "P-3m1", "cell": {"a": 8.089, "c": 5.49}, "sites": [["Pt", "1a", 0, 0, 0], ["Pt", "3e", 0.5, 0, 0], ["In", "2d", "1/3", "2/3", 0.3045], ["Te", "6i", 0.1711, 0.8289, 0.7565]]}}, "notes_on_the_results": {"notes": ["Through its 6 Te, Pt1 shares edges with 6 Pt, and corners with 6 In. Through its 4 Te, Pt2 shares edges with 2 Pt and 2 In, and corners with 4 Pt (Pt–Te–Pt 98°). Through its 3 Te, In shares edges with 3 Pt, and corners with 3 Pt.", "The relaxed crystal is itself among the listed phases, one built by analogy with a form of TlPt₂Te₃.", "No lower state came from starting with parallel spins.", "Its electrons could fill whole bands, but these overlap the next by at least 1.31 eV."], "on_the_method": {"known_error": "On compounds with a large volume per atom in our tests, it missed measured formation enthalpies by 0.06 eV per atom and volumes by 1.7% on average. Its competing phases and elements may have used any of our builds. Put on one zero, their energies agreed within 0.13 meV per atom in nine of ten, but about one magnetic run in fifty ended in another state."}}, "run_times": {"relaxation_and_ground_state": ["Our DFT code, r²SCAN+rVV10 single point, 4 runs (12 atoms): from 11 s (144 k-points, spin-polarised, light settings) to 18 s (36 k-points, spin-polarised) on 4 vCPUs, summing to 56 s.", "Our DFT code, r²SCAN+rVV10 relaxation, 2 runs (12 atoms): 38 s (175 k-points, 6 steps) and 53 s (432 k-points, 4 steps) on 4 vCPUs (Intel Xeon).", "Our DFT code, r²SCAN+rVV10 single point with band energies (12 atoms, 180 k-points, bands at 118 k-points): 49 s on 4 vCPUs (Intel Xeon 6975P-C).", "Our DFT code, r²SCAN+rVV10 single point with density of states (12 atoms, 72 k-points, 576-point k-mesh for the density of states): 39 s on 4 vCPUs (Intel Xeon Platinum 8488C).", "Our DFT code, r²SCAN+rVV10+SOC single point with density of states (12 atoms, 72 k-points, 576-point k-mesh for the density of states): 4 s on one H100 GPU.", "Together these used 16 vCPU-minutes and 4 s of an H100."]}}